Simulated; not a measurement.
{"property": "binding energies and charge levels of a defect pair", "host": "monoclinic ZrO₂", "formula": "ZrO2", "space_group": "P2_1/c", "defect": "C on a site of O next to Ca on a site of Zr", "symbol": "C_O–Ca_Zr", "method": "The defects' values and the gaps are calculated by DFT, and not measured. The main ones are the hybrid HSE06's, with PBE0's and r²SCAN's beside them where those were obtained. The program is the DFT code, a plane-wave PAW code, at 420 eV, with one mean-value k-point in each supercell. In every functional the cell is held at r²SCAN's lattice, and the host's sites and the distances between them are r²SCAN's. At each charge r²SCAN relaxed many starts in the small cell (sites, bonds made or broken, spins and random moves), and the best of those in the main cell. HSE06 then relaxed the best few at the charges that might be stable, with further starts where a carrier might settle on one atom. PBE0, whose gap is wider, relaxed HSE06's lowest states again. Charged cells have Kumagai and Oba's correction (Phys. Rev. B 89, 195205), by our own code, with the static permittivity. Band edges are the perfect crystal's in the same functional, a hybrid's from a coarse mesh plus r²SCAN's change to a fine one, and they aren't shifted to the measured gap. As a check of the size, r²SCAN's lowest structures were relaxed again in the large cell. There is no spin–orbit coupling, dispersion term or vibrational energy. Each run's spin is collinear and fixed. Open shells with no net spin were tried only on dangling bonds in a covalent crystal, or where some moments had turned over by themselves. Holes on separate anions were mostly tried only with parallel spins, so their net spin is undecided.", "known_error": "Against 60 measured levels of pairs, most of them in Si and none a deep one in an oxide, this method's HSE06 missed by 0.09 eV on average and by at most 0.42, so close levels or spins may be in the wrong order, and 14 of the 60 came out metastable or at or beyond a band's edge. Against 18 measured binding energies HSE06 missed by 0.21 eV on average and by at most 0.74, nearly always binding too strongly. Other functionals' values weren't checked against measurements. Levels in wide-gap oxides and nitrides are probably less sure, since they move with the share of exact exchange. The large cell moved about 95% of r²SCAN's levels and bindings by 0.09 eV or less, though it tends to move a layered host's further. Searching 61 defects again, with three times the random moves, found a lower state in HSE06 for 5 of them, by 0.2 to 0.5 eV, and at 7 of 183 stable charges.", "definitions": "The two parts are nearest neighbours of their kinds of site, and an interstitial lies beside its partner or on an atom beside it. A binding energy is the separate parts' energy less the pair's, so it's positive where they attract. At a fixed charge the parts share it in the cheapest way that their counted states allow, which may leave a hole (h⁺) or an electron (e⁻) to the crystal. At a given Fermi level each has its own stable charge, and electrons come and go at that level. A neutral defect is the lowest of its neutral state and its charged ones with their carriers given to the crystal, at the band's edge or self-trapped. Each charge has the lowest sites, shape and spin that were found for it, so a level may join states on unlike sites. Levels are thermodynamic. Stable charges, structures and unlabelled values are HSE06's. A level at or just beyond an edge is of a localised state, and may lie inside the real gap, above all where HSE06's is too narrow. Another functional's values are for the same charges, from its own valence band, and may lie outside its own gap. They're left out where no such state was obtained in it, or its lowest isn't counted. A state isn't counted if a carrier has over 30% of its weight spread on the far half of the atoms, so shallow, hydrogen-like levels are missing, and such a donor or acceptor shows as charged across the gap. Nor is one in which the host breaks down at an extreme charge, by joining its anions with more holes than the parts bring or by further atoms leaving their sites, though most that have a milder charge's shape do count, as do most pairs with v_O at +2. Such states weren't searched in full. A state's energy is its cell's less the perfect cell's, with its electrons exchanged at the valence band's top and no reservoir for its atoms. Its nearest atoms are in Å from its middle. An atom's moment is the spin in its share of the cell, which can be a neighbour's dangling bond's. A small v is a vacancy.", "notes_with_values_in_HSE06_unless_they_name_another_method": ["Some of these results are doubtful; see the notes after them."], "band_gap_eV": {"HSE06": 5.21, "PBE0": 5.97, "r2SCAN": 4.16}, "binding_energies": {"at_fixed_charge": [{"reaction": "C_O(+6) + Ca_Zr(-2) → C_O–Ca_Zr(+4)", "binding_eV": {"HSE06": 3.07, "PBE0": 3.09, "r2SCAN": 3.04, "r2SCAN_in_the_large_cell": 3.02}}, {"reaction": "C_O(+4) + Ca_Zr(-2) → C_O–Ca_Zr(+2)", "binding_eV": {"HSE06": 2.38, "PBE0": 2.39, "r2SCAN": 2.4, "r2SCAN_in_the_large_cell": 2.46}}, {"reaction": "C_O(+3) + Ca_Zr(-2) → C_O–Ca_Zr(+1)", "binding_eV": {"HSE06": 1.84, "PBE0": 1.82, "r2SCAN": 1.81, "r2SCAN_in_the_large_cell": 1.84}}, {"reaction": "C_O(+1) + Ca_Zr(-2) → C_O–Ca_Zr(-1)", "binding_eV": {"HSE06": 0.86, "PBE0": 0.87, "r2SCAN": 0.77, "r2SCAN_in_the_large_cell": 0.78}}, {"reaction": "C_O(0) + Ca_Zr(-2) → C_O–Ca_Zr(-2)", "binding_eV": {"HSE06": 0.23, "PBE0": 0.24, "r2SCAN": 0.34, "r2SCAN_in_the_large_cell": 0.36}}, {"reaction": "C_O(-2) + Ca_Zr(-2) → C_O–Ca_Zr(-4)", "binding_eV": {"HSE06": -1.39, "PBE0": -1.39, "r2SCAN": -1.37, "r2SCAN_in_the_large_cell": -1.4}}], "by_fermi_level_in_HSE06": [{"fermi_level": "the host's own trapped hole's", "reaction": "C_O(+6) + Ca_Zr(0) + 2 e⁻ → C_O–Ca_Zr(+4)", "doubt": "Undecided, since in HSE06 it would move by -1.3 eV with the rearranged states that aren't counted.", "binding_eV": {"HSE06": 0.9}}, {"fermi_level": "mid-gap", "reaction": "C_O(+3) + Ca_Zr(-2) → C_O–Ca_Zr(+4) + 3 e⁻", "binding_eV": {"HSE06": 2.8}}, {"fermi_level": "the conduction band's bottom", "reaction": "C_O(-2) + Ca_Zr(-2) → C_O–Ca_Zr(-4)", "binding_eV": {"HSE06": -1.39}}], "between_neutral_defects_in_HSE06": {"binding_eV": {"HSE06": 4.78}, "with_their_carriers_in_the_crystal": []}, "further_apart_in_r2SCAN": {"charge": -4, "about": "Some pairings beyond nearest neighbours, on the nearest pair's kinds of site, each relaxed once at its spin, with no search. A negative energy means that it's bound more strongly.", "pairings": [{"sites_apart_Å": 3.88, "energy_above_the_nearest_pair_eV": {"r2SCAN": -0.79}}, {"sites_apart_Å": 4.05, "energy_above_the_nearest_pair_eV": {"r2SCAN": -0.71}}, {"sites_apart_Å": 4.27, "energy_above_the_nearest_pair_eV": {"r2SCAN": -0.72}}, {"sites_apart_Å": 4.4, "energy_above_the_nearest_pair_eV": {"r2SCAN": -0.81}}, {"sites_apart_Å": 4.47, "energy_above_the_nearest_pair_eV": {"r2SCAN": -0.72}}, {"sites_apart_Å": 4.52, "energy_above_the_nearest_pair_eV": {"r2SCAN": -0.53}}, {"sites_apart_Å": 4.63, "energy_above_the_nearest_pair_eV": {"r2SCAN": -0.73}}, {"sites_apart_Å": 4.94, "energy_above_the_nearest_pair_eV": {"r2SCAN": -0.84}}]}}, "stable_charges_in_HSE06": [4, 2, 1, -1, -2, -4], "charge_transition_levels": [{"transition": "(+4/+2)", "above_valence_band_eV": {"HSE06": 2.82, "PBE0": 3.19, "r2SCAN": 1.92, "r2SCAN_in_the_large_cell": 1.9}, "below_conduction_band_in_HSE06_eV": 2.39}, {"transition": "(+2/+1)", "above_valence_band_eV": {"HSE06": 3.13, "PBE0": 3.52, "r2SCAN": 2.38, "r2SCAN_in_the_large_cell": 2.38}, "below_conduction_band_in_HSE06_eV": 2.07}, {"transition": "(+1/-1)", "above_valence_band_eV": {"HSE06": 3.45, "PBE0": 3.83, "r2SCAN": 2.69, "r2SCAN_in_the_large_cell": 2.69}, "below_conduction_band_in_HSE06_eV": 1.76}, {"transition": "(-1/-2)", "above_valence_band_eV": {"HSE06": 3.63, "PBE0": 4.03, "r2SCAN": 2.88, "r2SCAN_in_the_large_cell": 2.89}, "below_conduction_band_in_HSE06_eV": 1.57}, {"transition": "(-2/-4)", "above_valence_band_eV": {"HSE06": 3.72, "PBE0": 4.11, "r2SCAN": 2.96, "r2SCAN_in_the_large_cell": 3.0}, "below_conduction_band_in_HSE06_eV": 1.49}], "levels_of_metastable_charges_between": [{"transition": "(+4/+3)", "above_valence_band_eV": {"HSE06": 3.36, "r2SCAN": 2.52}, "below_conduction_band_in_HSE06_eV": 1.84}, {"transition": "(+3/+2)", "above_valence_band_eV": {"HSE06": 2.28, "r2SCAN": 1.33}, "below_conduction_band_in_HSE06_eV": 2.93}, {"transition": "(+1/0)", "above_valence_band_eV": {"HSE06": 3.46, "PBE0": 3.84, "r2SCAN": 2.66, "r2SCAN_in_the_large_cell": 2.65}, "below_conduction_band_in_HSE06_eV": 1.74}, {"transition": "(0/-1)", "above_valence_band_eV": {"HSE06": 3.43, "PBE0": 3.82, "r2SCAN": 2.73, "r2SCAN_in_the_large_cell": 2.74}, "below_conduction_band_in_HSE06_eV": 1.78}, {"transition": "(-2/-3)", "above_valence_band_eV": {"HSE06": 3.78, "r2SCAN": 2.95}, "below_conduction_band_in_HSE06_eV": 1.43}, {"transition": "(-3/-4)", "above_valence_band_eV": {"HSE06": 3.66, "r2SCAN": 2.98}, "below_conduction_band_in_HSE06_eV": 1.55}], "parts_alone": {"C_O": {"stable_charges_in_HSE06": [6, 4, 3, -2], "charge_transition_levels": [{"transition": "(+6/+4)", "above_valence_band_eV": {"HSE06": 2.47, "PBE0": 2.84, "r2SCAN": 1.6, "r2SCAN_in_the_large_cell": 1.63}, "below_conduction_band_in_HSE06_eV": 2.73}, {"transition": "(+4/+3)", "above_valence_band_eV": {"HSE06": 2.59, "PBE0": 2.96, "r2SCAN": 1.79, "r2SCAN_in_the_large_cell": 1.76}, "below_conduction_band_in_HSE06_eV": 2.61}, {"transition": "(+3/-2)", "above_valence_band_eV": {"HSE06": 2.95, "PBE0": 3.34, "r2SCAN": 2.2, "r2SCAN_in_the_large_cell": 2.21}, "below_conduction_band_in_HSE06_eV": 2.26}], "levels_of_metastable_charges_between": [{"transition": "(+6/+5)", "above_valence_band_eV": {"HSE06": 3.04, "PBE0": 3.4, "r2SCAN": 2.19, "r2SCAN_in_the_large_cell": 2.17}, "below_conduction_band_in_HSE06_eV": 2.17}, {"transition": "(+5/+4)", "above_valence_band_eV": {"HSE06": 1.91, "PBE0": 2.28, "r2SCAN": 1.02, "r2SCAN_in_the_large_cell": 1.08}, "below_conduction_band_in_HSE06_eV": 3.3}, {"transition": "(+3/+2)", "above_valence_band_eV": {"HSE06": 3.04, "PBE0": 3.44, "r2SCAN": 2.27, "r2SCAN_in_the_large_cell": 2.24}, "below_conduction_band_in_HSE06_eV": 2.17}, {"transition": "(+2/+1)", "above_valence_band_eV": {"HSE06": 2.88, "PBE0": 3.27, "r2SCAN": 2.08, "r2SCAN_in_the_large_cell": 2.09}, "below_conduction_band_in_HSE06_eV": 2.32}, {"transition": "(+1/0)", "above_valence_band_eV": {"HSE06": 3.0, "PBE0": 3.4, "r2SCAN": 2.45, "r2SCAN_in_the_large_cell": 2.46}, "below_conduction_band_in_HSE06_eV": 2.2}, {"transition": "(0/-1)", "above_valence_band_eV": {"HSE06": 3.06, "PBE0": 3.43, "r2SCAN": 2.12, "r2SCAN_in_the_large_cell": 2.12}, "below_conduction_band_in_HSE06_eV": 2.15}, {"transition": "(-1/-2)", "above_valence_band_eV": {"HSE06": 2.76, "PBE0": 3.15, "r2SCAN": 2.1, "r2SCAN_in_the_large_cell": 2.12}, "below_conduction_band_in_HSE06_eV": 2.45}]}, "Ca_Zr": {"stable_charges_in_HSE06": [0, -2], "charge_transition_levels": [{"transition": "(0/-2)", "above_valence_band_eV": {"HSE06": 1.26, "PBE0": 1.64, "r2SCAN": 0.49, "r2SCAN_in_the_large_cell": 0.5}, "below_conduction_band_in_HSE06_eV": 3.95}], "levels_of_metastable_charges_between": [{"transition": "(0/-1)", "above_valence_band_eV": {"HSE06": 1.67, "PBE0": 2.05, "r2SCAN": 0.75, "r2SCAN_in_the_large_cell": 0.77}, "below_conduction_band_in_HSE06_eV": 3.54}, {"transition": "(-1/-2)", "above_valence_band_eV": {"HSE06": 0.85, "PBE0": 1.23, "r2SCAN": 0.23, "r2SCAN_in_the_large_cell": 0.24}, "below_conduction_band_in_HSE06_eV": 4.36}]}}, "states": [{"method": "HSE06", "charge": 4, "stable_for_fermi_levels_eV": [0.0, 2.82], "net_spin_μB": 0, "structure": "One C lies between the sites, with 3 O at 1.26 to 1.28 Å and 2 Zr at 2.52 to 2.81 Å. One Ca lies on a 7-fold site of Zr, with 6 O at 2.19 to 2.38 Å. A 3-fold site of O is empty, 2.50 Å from the C and 2.21 Å from the Ca. Those two atoms are 3.48 Å apart. Of the host's other atoms, these have drawn apart: O–Zr from 2.07 to 2.76 Å.", "energy_eV": {"HSE06": 2680.532}, "of_which_Kumagai_Oba_correction_eV": 1.003, "nearest_atoms": ["C 0.48 -1.33 1.24", "Ca -0.87 1.50 -0.26", "O 0.14 -0.12 1.15", "O 0.73 -2.06 0.21", "O 0.49 -1.90 2.39", "O 1.11 2.37 0.12", "O -1.58 2.93 -1.78", "O -2.01 3.00 1.00", "O -1.77 0.18 -1.92", "Zr -0.44 -0.93 -3.02", "O -2.49 0.21 0.89", "Zr 2.51 -1.26 -0.81", "O 1.33 -1.90 -2.35", "Zr -1.65 -0.81 2.49", "O -1.93 -2.32 0.99", "O 0.81 0.60 -3.53", "Zr 1.84 -3.67 1.98", "O 2.87 0.20 0.68", "O 3.21 -2.39 0.89", "O -1.44 -2.43 -1.66"], "next_state_found": {"method": "HSE06", "higher_by_eV": {"HSE06": 0.14}, "net_spin_μB": 0, "structure": "One O lies between the sites, with 1 C at 1.27 Å, 4 O at 2.19 to 2.73 Å and 2 Zr at 2.41 to 2.42 Å. One Ca lies on a 7-fold site of Zr, with 6 O at 2.21 to 2.37 Å and 1 C at 2.74 Å. One C lies between the sites, with 3 O at 1.27 to 1.29 Å, 2 Zr at 2.55 to 2.73 Å and 1 Ca at 2.74 Å. A 3-fold site of O is empty, 1.91 Å from the O, 2.21 Å from the Ca and 2.48 Å from the C. A 3-fold site of O is empty, 1.23 Å from the O, 3.90 Å from the Ca and 2.30 Å from the C. The two empty sites are 2.80 Å apart."}}, {"method": "HSE06", "charge": 3, "stable_for_fermi_levels_eV": null, "net_spin_μB": 1, "structure": "One C lies between the sites, with 3 O at 1.34 to 1.36 Å and 3 Zr at 2.59 to 2.67 Å. One Ca lies on a 7-fold site of Zr, with 6 O at 2.19 to 2.39 Å. A 3-fold site of O is empty, 2.58 Å from the C and 2.18 Å from the Ca. Those two atoms are 3.55 Å apart. Its largest moments, in μB, are 0.55 on C, 0.10 on O, 0.10 on O and 0.10 on O.", "energy_eV": {"HSE06": 2683.897}, "of_which_Kumagai_Oba_correction_eV": 0.543}, {"method": "HSE06", "charge": 2, "stable_for_fermi_levels_eV": [2.82, 3.13], "net_spin_μB": 0, "structure": "One O lies between the sites, with 1 C at 1.28 Å, 6 O at 2.22 to 2.87 Å, 1 Ca at 2.35 Å and 2 Zr at 2.47 to 2.77 Å. One C lies between the sites, with 2 O at 1.28 to 1.32 Å, 3 Zr at 2.49 to 2.80 Å and 1 Ca at 2.54 Å. One Ca lies on a 7-fold site of Zr, with 6 O at 2.20 to 2.35 Å and 1 C at 2.54 Å. A 3-fold site of O is empty, 2.14 Å from the O, 1.19 Å from the C and 2.30 Å from the Ca. A 3-fold site of O is empty, 1.03 Å from the O, 2.24 Å from the C and 2.22 Å from the Ca. The two empty sites are 2.85 Å apart. Of the host's other atoms, these have drawn apart: Zr–O from 2.16 to 3.12 Å.", "energy_eV": {"HSE06": 2686.172}, "of_which_Kumagai_Oba_correction_eV": 0.21, "nearest_atoms": ["O -0.71 0.54 0.07", "C -0.54 -0.52 0.76", "Ca 1.55 0.20 -0.49", "O -0.31 -0.39 2.05", "Zr -1.71 -2.58 0.00", "O 2.55 1.76 -1.68", "Zr -1.68 2.81 0.17", "O 3.03 -1.11 -1.51", "O 2.05 1.69 1.13", "O 0.44 -0.68 -2.25", "Zr -1.19 0.40 -2.66", "Zr 1.00 -2.25 2.25", "O -2.53 1.64 -1.52", "O 2.40 -1.06 1.27", "O -2.79 -0.93 1.26", "O -0.81 -3.11 1.88", "O -1.00 2.24 2.09", "O 0.15 3.63 0.24", "O 0.02 1.98 -3.20", "O -2.32 -1.09 -1.40", "O -0.37 -3.90 -0.71", "Zr -2.22 0.64 2.67", "O -3.26 1.61 1.07", "O 1.95 -3.65 1.02"], "next_state_found": {"method": "HSE06", "higher_by_eV": {"HSE06": 0.05}, "net_spin_μB": 0, "structure": "One O lies between the sites, with 1 C at 1.26 Å, 1 Zr at 2.17 Å, 3 O at 2.25 to 2.62 Å and 1 Ca at 2.37 Å. One C lies between the sites, with 2 O at 1.26 to 1.29 Å, 1 Zr at 2.24 Å and 1 Ca at 2.76 Å. One Ca lies on a 7-fold site of Zr, with 6 O at 2.21 to 2.37 Å and 1 C at 2.76 Å. A 3-fold site of O is empty, 1.01 Å from the O, 2.23 Å from the C and 2.19 Å from the Ca. A 3-fold site of O is empty, 2.08 Å from the O, 1.38 Å from the C and 2.24 Å from the Ca. The two empty sites are 2.80 Å apart."}}, {"method": "HSE06", "charge": 1, "stable_for_fermi_levels_eV": [3.13, 3.45], "net_spin_μB": 1, "structure": "One O lies between the sites, with 1 C at 1.34 Å, 1 Zr at 2.12 Å, 3 O at 2.32 to 2.64 Å and 1 Ca at 2.33 Å. One C lies between the sites, with 2 O at 1.34 to 1.41 Å, 2 Zr at 2.29 to 2.54 Å and 1 Ca at 2.70 Å. One Ca lies on a 7-fold site of Zr, with 6 O at 2.19 to 2.34 Å and 1 C at 2.70 Å. A 3-fold site of O is empty, 1.05 Å from the O, 2.35 Å from the C and 2.17 Å from the Ca. A 3-fold site of O is empty, 2.03 Å from the O, 1.09 Å from the C and 2.23 Å from the Ca. The two empty sites are 2.80 Å apart. Its largest moments, in μB, are 0.49 on C, 0.14 on O and 0.13 on Zr.", "energy_eV": {"HSE06": 2689.305}, "of_which_Kumagai_Oba_correction_eV": 0.012, "nearest_atoms": ["O -0.38 0.69 0.32", "C -0.37 0.51 -1.01", "Ca 0.93 -1.20 0.63", "O -0.57 1.68 -1.77", "Zr -2.18 1.59 1.01", "Zr -1.71 -1.57 -1.58", "O -0.99 -2.19 0.23", "O 1.66 -2.67 2.14", "Zr 1.59 1.10 -2.03", "O 2.10 -2.74 -0.64", "Zr 0.53 1.18 3.37", "O 1.93 0.06 2.33", "O 2.54 0.07 -0.49", "O -1.24 2.09 2.85", "O -2.85 0.06 -0.37", "O 0.55 0.35 -3.76", "O -1.00 3.25 0.44", "O -0.69 -0.40 3.89", "O -0.35 -2.90 -2.33", "O -2.32 -0.08 -3.01", "O 1.51 2.67 2.03", "O -3.12 -0.01 2.25"], "next_state_found": {"method": "HSE06", "higher_by_eV": {"HSE06": 0.12}, "net_spin_μB": 1, "structure": "One O lies between the sites, with 1 C at 1.36 Å, 2 Zr at 2.17 to 2.69 Å, 4 O at 2.34 to 2.78 Å and 1 Ca at 2.37 Å. One Ca lies on a 7-fold site of Zr, with 6 O at 2.21 to 2.37 Å and 1 C at 2.59 Å. One C lies between the sites, with 2 O at 1.36 to 1.42 Å, 1 Zr at 2.25 Å and 1 Ca at 2.59 Å. A 3-fold site of O is empty, 2.10 Å from the O, 2.14 Å from the Ca and 1.18 Å from the C. A 3-fold site of O is empty, 1.02 Å from the O, 2.25 Å from the Ca and 2.31 Å from the C. The two empty sites are 2.80 Å apart. Its largest moments, in μB, are 0.57 on C, 0.13 on O and 0.10 on Zr."}}, {"method": "HSE06", "charge": 0, "stable_for_fermi_levels_eV": null, "net_spin_μB": 2, "structure": "One C lies between the sites, with 1 O at 1.31 Å, 3 Zr at 2.37 to 2.74 Å and 1 Ca at 2.45 Å. One Ca lies on a 7-fold site of Zr, with 6 O at 2.17 to 2.36 Å and 1 C at 2.45 Å. A 3-fold site of O is empty, 1.14 Å from the C and 2.34 Å from the Ca. Those two atoms are 2.45 Å apart. Of the host's other atoms, these have drawn apart: Zr–O from 2.16 to 2.82 Å. Its largest moments, in μB, are 1.20 on C, 0.28 on O and 0.10 on Zr.", "energy_eV": {"HSE06": 2692.769}, "of_which_Kumagai_Oba_correction_eV": 0}, {"method": "HSE06", "charge": -1, "stable_for_fermi_levels_eV": [3.45, 3.63], "net_spin_μB": 1, "structure": "One C lies 0.91 Å from a 3-fold site of O, with 1 O at 1.43 Å and 2 Zr at 2.15 to 2.25 Å. One Ca lies on a 7-fold site of Zr, with 6 O at 2.21 to 2.42 Å. Those two atoms are 2.99 Å apart. Its largest moments, in μB, are 0.69 on C.", "energy_eV": {"HSE06": 2696.197}, "of_which_Kumagai_Oba_correction_eV": 0.137, "nearest_atoms": ["C -0.37 0.35 -1.41", "Ca 0.37 -0.35 1.41", "O -0.21 0.90 -2.72", "Zr 0.97 2.02 -1.17", "O -1.53 -1.41 0.97", "O -0.86 1.35 2.14", "Zr -2.22 -0.80 -0.86", "O 1.11 -1.87 2.92", "O 2.02 0.94 0.35", "O 1.55 -1.95 0.15", "O 1.56 0.83 3.14", "O -2.91 0.77 -2.20", "O -0.90 3.04 -1.51", "O -0.99 -2.35 -1.50", "O 2.37 0.78 -2.29", "Zr 1.27 -0.35 -3.84"], "next_state_found": {"method": "HSE06", "higher_by_eV": {"HSE06": 0.13}, "net_spin_μB": 1, "structure": "One Ca lies on a 7-fold site of Zr, with 6 O at 2.24 to 2.44 Å and 1 C at 2.67 Å. One C lies between the sites, with 1 O at 1.41 Å, 3 Zr at 2.36 to 2.39 Å and 1 Ca at 2.67 Å. A 3-fold site of O is empty, 1.99 Å from the Ca and 1.45 Å from the C. Those two atoms are 2.67 Å apart. Its largest moments, in μB, are 0.65 on C and 0.11 on O."}}, {"method": "HSE06", "charge": -2, "stable_for_fermi_levels_eV": [3.63, 3.72], "net_spin_μB": 0, "structure": "One C lies between the sites, with 1 O at 1.52 Å and 3 Zr at 2.17 to 2.36 Å. One Ca lies on a 7-fold site of Zr, with 6 O at 2.20 to 2.38 Å. A 3-fold site of O is empty, 1.32 Å from the C and 2.24 Å from the Ca. Those two atoms are 3.33 Å apart.", "energy_eV": {"HSE06": 2699.831}, "of_which_Kumagai_Oba_correction_eV": 0.403, "nearest_atoms": ["C -0.10 0.11 -1.51", "Ca 0.44 -0.42 1.73", "O -0.07 1.09 -2.66", "Zr -2.01 -0.79 -0.67", "Zr 0.98 1.90 -0.95", "O -1.45 -1.41 1.21", "O -0.78 1.31 2.40", "O 1.18 -1.93 3.21", "O 2.02 0.85 0.61", "O 1.59 -2.01 0.43", "Zr 1.21 -0.41 -3.41", "O 1.62 0.77 3.42", "O -0.95 -2.49 -1.20", "O 2.54 0.76 -2.00", "O -2.83 0.75 -1.95", "O -0.89 2.95 -1.21", "O -0.44 -1.54 -3.89", "O 2.01 -1.91 -2.15", "O -3.17 0.79 0.67"], "next_state_found": {"method": "HSE06", "higher_by_eV": {"HSE06": 0.07}, "net_spin_μB": 0, "structure": "One Ca lies on a 7-fold site of Zr, with 6 O at 2.23 to 2.42 Å and 1 C at 2.54 Å. One C lies 0.70 Å from a 4-fold site of O, with 1 O at 1.56 Å, 3 Zr at 2.08 to 2.31 Å and 1 Ca at 2.54 Å. Those two atoms are 2.54 Å apart."}}, {"method": "HSE06", "charge": -3, "stable_for_fermi_levels_eV": null, "net_spin_μB": 1, "structure": "One C lies on a 4-fold site of O, with 3 Zr at 2.14 to 2.19 Å, 1 Ca at 2.45 Å and 2 O at 2.68 to 2.75 Å. One Ca lies on a 7-fold site of Zr, with 6 O at 2.21 to 2.38 Å and 1 C at 2.45 Å. Those two atoms are 2.45 Å apart. Its largest moments, in μB, are 0.72 on C.", "energy_eV": {"HSE06": 2703.608}, "of_which_Kumagai_Oba_correction_eV": 0.901}, {"method": "HSE06", "charge": -4, "stable_for_fermi_levels_eV": [3.72, 5.21], "net_spin_μB": 0, "structure": "One Ca lies on a 7-fold site of Zr, with 6 O at 2.22 to 2.42 Å and 1 C at 2.36 Å. One C lies on a 4-fold site of O, with 3 Zr at 2.04 to 2.10 Å, 1 Ca at 2.36 Å and 1 O at 2.62 Å. Those two atoms are 2.36 Å apart.", "energy_eV": {"HSE06": 2707.263}, "of_which_Kumagai_Oba_correction_eV": 1.476, "nearest_atoms": ["Ca -0.59 0.81 0.62", "C 0.59 -0.81 -0.62", "Zr -0.10 -2.16 -1.99", "Zr 2.02 0.35 -1.55", "Zr 1.61 -1.72 0.97", "O -2.50 -0.27 0.27", "O -1.82 2.51 1.39", "O 0.14 -0.72 2.20", "O -1.45 1.62 -1.41", "O 1.09 2.11 -0.48", "O 0.63 1.99 2.35", "O 3.00 -0.31 0.29", "O 1.02 -3.43 -0.36", "O 0.97 -0.65 -3.35"], "next_state_found": {"method": "HSE06", "higher_by_eV": {"HSE06": 0.09}, "net_spin_μB": 0, "structure": "One C lies on a 4-fold site of O, with 3 Zr at 2.04 to 2.09 Å, 1 Ca at 2.32 Å and 1 O at 2.59 Å. One Ca lies on a 7-fold site of Zr, with 6 O at 2.23 to 2.48 Å and 1 C at 2.32 Å. Those two atoms are 2.32 Å apart."}}], "search": {"charges_tried": [-6, -5, -4, -3, -2, -1, 0, 1, 2, 3, 4, 5, 6], "r2SCAN_relaxations_in_the_small_cell": 836, "r2SCAN_relaxations_in_the_main_cell": 80, "HSE06_relaxations": 48}, "host_crystal": {"lattice": "relaxed in r²SCAN", "primitive_cell_Å": ["5.1540 0.0000 -0.0098", "0.0000 5.2256 0.0000", "-0.8618 0.0000 5.2606"], "atoms_Å": ["Zr 0.9036 0.2201 1.5249", "Zr 3.3885 5.0055 3.7259", "Zr 3.8195 2.8328 1.0956", "Zr 0.4727 2.3927 4.1552", "O -0.1904 3.8812 2.7459", "O 4.4826 1.3444 2.5049", "O 4.0516 1.2684 5.1352", "O 0.2405 3.9572 0.1156", "O 1.6574 0.8734 3.4432", "O 2.6348 4.3522 1.8076", "O 2.2039 3.4861 4.4379", "O 2.0883 1.7394 0.8129"], "static_permittivity_in_r2SCAN_xx_yy_zz": [22.5, 21.0, 16.8], "supercells": {"small": {"atoms": 72, "nearest_image_Å": 9.6}, "main": {"atoms": 144, "nearest_image_Å": 12.5, "matrix": [[-1, -2, -1], [1, -2, 1], [-2, 1, 1]], "k_point": [0.23, -0.23, 0.208]}, "large": {"atoms": 288, "nearest_image_Å": 16}}}, "notes_on_the_results": {"notes_with_values_in_HSE06_unless_they_name_another_method": ["C_O–Ca_Zr(+2) has more of the host's atoms off their sites than at -4, so its further carriers may be held by the rearranged host as much as by the defect.", "C_O–Ca_Zr(+1) has more of the host's atoms off their sites than at -4, so its further carriers may be held by the rearranged host as much as by the defect.", "C_O(+6) has a charge correction of 2.8 eV, so its energy is less sure.", "C_O(+6) fits a point charge poorly, so its correction may be off by 0.2 eV, by a rough estimate.", "C_O(+4) has more of the host's atoms off their sites than at -2, so its further carriers may be held by the rearranged host as much as by the defect.", "Ca_Zr(0) has more of the host's atoms off their sites than at -2, so its further carriers may be held by the rearranged host as much as by the defect.", "Ca_Zr(+1) has a state in which atoms of the host have joined or left their sites to take the further holes, which isn't counted. It would lie under the less positive charges for a Fermi level below 0.85 eV.", "Ca_Zr(+2) has a state in which atoms of the host have joined or left their sites to take the further holes, which isn't counted. It would lie under the less positive charges for a Fermi level below 0.83 eV.", "In HSE06 the host traps a hole by itself, 0.17 eV from the band's edge, so a further one that a defect holds no more than 0.05 eV deeper isn't counted."]}, "run_times": ["search of many r²SCAN relaxations, four at a time, in the small cell, 17 runs (72 atoms): 627 to 1,897 s each on 16 vCPUs (AMD EPYC, Intel Xeon).", "r²SCAN relaxation, in the main cell, 89 runs: 39 to 499 s each on 8 vCPUs (AMD EPYC, Intel Xeon).", "HSE06 band edges, in the primitive cell (12 atoms): 15 s on 32 vCPUs (AMD EPYC).", "r²SCAN band edges, in the primitive cell, 2 runs (12 atoms): 4 to 33 s each on 32 vCPUs (AMD EPYC).", "HSE06 relaxation, in the main cell, 49 runs: 6 to 26 s each on one H100.", "r²SCAN relaxation, in the large cell, 8 runs: 4 to 10 s each on one H100.", "PBE0 relaxation, in the main cell, 8 runs: 6 to 12 s each on one H100.", "PBE0 band edges, in the primitive cell (12 atoms): 13 s on 32 vCPUs (AMD EPYC)."]}